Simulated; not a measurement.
{"formula": "CsPaAt6", "space_group": "R-3m", "property": "electric field gradients and quadrupole couplings", "method": {"name": "r²SCAN+rVV10", "program": "dft", "known_error": "In our tests on 74 crystals, 83 quadrupole couplings of various elements lay typically 10% from the measured ones, and within 25% four times in five, though small ones can be far off."}, "notes": ["The gradients are for atoms at rest. Vzz is the tensor's principal value of largest size. A coupling is the size of eQVzz/h, for the isotope's tabulated quadrupole moment Q (Stone, IAEA, INDC(NDS)-0833, 2021). The gradients are calculated with harder PAW data than usual, which can change the gradients at elements other than Pa by about a tenth.", "Spin–orbit coupling is left out, which can move the gradients at and beside Pa and At. In our tests it moved some heavy elements' by next to nothing, and Bi's in Bi₂Se₃ by over half.", "The remaining notes are on the crystal's structure and ground state.", "Nearly all the compounds of At from which the hull is built are copies of like elements' compounds, so a missing competing phase is likelier than usual.", "Few compounds of Pa have been made, so a missing competing phase is likelier than usual.", "Spin–orbit coupling, left out unless a result names it, is strong in At. In our r²SCAN tests it raised four astatides' formation energies by 0.2 eV per At atom, lowered KAtF₄'s by as much, and narrowed the astatides' gaps by up to 0.9 eV."], "caution": "The crystal's structure or ground state is in some doubt; see the notes after the results.", "structure": {"cell": {"a": 11.584, "c": 10.491}, "sites": [["Cs", "3a", 0, 0, 0], ["Pa", "3b", 0, 0, 0.5], ["At", "18h", 0.1235, 0.8765, 0.6658]], "relaxed_in": "r²SCAN+rVV10", "starting_structure": "a guess, made by putting other elements into another crystal's structure, with its cell estimated from like compounds, by learned potentials and a fit to DFT's volumes"}, "values": {"sites": {"Cs": {"Vzz_1e21_V_per_m2": -0.77, "asymmetry": 0.06, "isotope": "133Cs", "quadrupole_coupling_size_MHz": 0.064, "highest_NQR_line_MHz": 0.014}, "Pa": {"Vzz_1e21_V_per_m2": 6.05, "asymmetry": 0.01, "Vzz_axis": "along c"}, "At": {"Vzz_1e21_V_per_m2": 30.3, "asymmetry": 0.44}}}, "ground_state": {"method": "r²SCAN+rVV10", "program": "dft", "energy_above_hull_meV_per_atom": 2, "magnetic_order": "none"}, "notes_on_the_results": {"notes": ["The remaining notes are on the crystal's structure and ground state.", "The crystal's relaxation began in space group C2/m with 8 atoms in the primitive cell, and ended within 0.03 Å of the higher symmetry of space group R-3m.", "At its size, the gap in r²SCAN+rVV10 is typically 20 to 40% too narrow, by our tests, and can be under half the real one."]}, "run_times": {"this_property": ["r²SCAN+rVV10 single point with electric field gradients (8 atoms, 96 k-points, 800 eV cutoff): 59 s on 16 vCPUs (Intel Xeon)."]}}